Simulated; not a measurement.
{"formula": "MgAl2C2", "space_group": "P-3m1", "property": "large polarons", "method": {"name": "r²SCAN, by Fröhlich's model and Feynman's solution of it, from the band masses, the Born charges and the vibrations at Γ", "program": "dft", "known_error": "In our tests on six simple semiconductors and halides, the electrons' coupling lay within 20% of the value that follows from measurements in five (listed by Devreese, arXiv:cond-mat/0004497) and was half of it in CuCl (whose measured phonon we took from memory), and holes, edges of d or f bands and compounds of Pb, Bi or Po weren't tested."}, "notes": ["Masses are in electron masses, at the polar phonons' energy from each band edge, and α is the Fröhlich coupling. The model leaves out short-range forces, which can trap a carrier whatever its α.", "Here k is in the reciprocal vectors of the cell that is given.", "The remaining notes are on the crystal's structure and ground state.", "The gap in r²SCAN is typically 20 to 30% too narrow, by our tests."], "values": {"electron_frohlich_coupling": 0.745, "electron_polaron_binding_meV": 55, "electron_polaron_mass_m_e": 0.43, "hole_frohlich_coupling": 1.09, "hole_polaron_binding_meV": 81, "hole_polaron_mass_m_e": 0.85, "mean_longitudinal_polar_phonon_meV": 73}, "structure": {"cell": {"a": 3.373, "c": 5.784}, "sites": [["Mg", "1a", 0, 0, 0], ["Al", "2d", "1/3", "2/3", 0.3505], ["C", "2d", "1/3", "2/3", 0.7296]], "relaxed_in": "r²SCAN", "starting_structure": "a measured one from the Crystallography Open Database"}, "ground_state": {"method": "r²SCAN", "program": "dft", "energy_above_hull_meV_per_atom": 0, "magnetic_order": "none"}, "notes_on_the_results": {"notes": ["ε∞ is 7.27 and ε₀ is 20.1, and 1/ε∞ − 1/ε₀, as a mean over directions, is 0.0859. The longitudinal polar modes that screen most lie between 39 and 104 meV.", "Electrons, at a point near k = (0, 0.48, 0.33): the conductivity mass is 0.38, and α uses ⟨√m⟩² = 0.39. Summed over the polar modes, α is 0.74, and with a mean phonon of 73 meV the length √(ħ/2mω) is 11.6 Å. The polaron is bound by 54.9 meV, and its mass is 0.43.", "Holes, at a point near k = (0.09, 0.08, 0): the conductivity mass is 0.64, and α uses ⟨√m⟩² = 0.85. Summed over the polar modes, α is 1.09, and with a mean phonon of 73 meV the length √(ħ/2mω) is 7.8 Å. The polaron is bound by 81.0 meV, and its mass is 0.85. With the band's anisotropy, the coupling is taken to add to the polaron's mass as α = 1.52 would in a round band. By direction and band, the masses run from about 0.28 to 3.6 or more, so one mass stands for them only roughly."]}, "run_times": {"this_property": ["r²SCAN DFPT Γ-point phonons, permittivity and Born charges with their ground state (5 atoms, 196 k-points, 600-point k-mesh for the field's response in a reduced basis): 71 s on 4 vCPUs (AMD EPYC).", "r²SCAN single point with band energies, 4 runs (5 atoms, 196 k-points): from 2 s (bands at 1 k-point) to 4 s (bands at 393 k-points) on 4 vCPUs (AMD EPYC), summing to 11 s.", "Together these used 5.5 vCPU-minutes."]}}